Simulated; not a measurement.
{"formula": "BiZrO4", "space_group": "P-1", "property": "electric field gradients and quadrupole couplings", "method": {"name": "r²SCAN", "program": "dft", "known_error": "In our tests on 74 crystals, 83 quadrupole couplings of various elements lay typically 10% from the measured ones, and within 25% four times in five, though small ones can be far off."}, "notes": ["The gradients are for atoms at rest. Vzz is the tensor's principal value of largest size. A coupling is the size of eQVzz/h, for the isotope's tabulated quadrupole moment Q (Stone, IAEA, INDC(NDS)-0833, 2021, and for Bi arXiv:2503.19488). A site's number counts its element's sites in the structure's order. The gradients are calculated with harder PAW data than usual, which can change the gradients at elements other than Bi by about a tenth.", "Spin–orbit coupling is left out, which can move the gradients at and beside Bi. In our tests it moved some heavy elements' by next to nothing, and Bi's in Bi₂Se₃ by over half.", "The remaining notes are on the crystal's structure and ground state.", "The gap in r²SCAN is typically 20 to 30% too narrow, by our tests."], "caution": "Some of these results are doubtful; see the notes after them.", "values": {"sites": {"Bi1": {"Vzz_1e21_V_per_m2": 13.3, "asymmetry": 0.9, "Vzz_axis": "at 80° to its shortest bond (to O)", "isotope": "209Bi", "quadrupole_coupling_size_MHz": 136, "highest_NQR_line_MHz": 21.1}, "Bi2": {"Vzz_1e21_V_per_m2": 10.3, "asymmetry": 0.7, "Vzz_axis": "towards a neighbouring O", "isotope": "209Bi", "quadrupole_coupling_size_MHz": 105, "highest_NQR_line_MHz": 16.8}, "Zr1": {"Vzz_1e21_V_per_m2": 8.02, "asymmetry": 0.39, "isotope": "91Zr", "quadrupole_coupling_size_MHz": 34.1, "highest_NQR_line_MHz": 9.96}, "Zr2": {"Vzz_1e21_V_per_m2": 4.16, "asymmetry": 0.85, "isotope": "91Zr", "quadrupole_coupling_size_MHz": 17.7, "highest_NQR_line_MHz": 4.8}, "O1": {"Vzz_1e21_V_per_m2": 6.82, "asymmetry": 0.72, "isotope": "17O", "quadrupole_coupling_size_MHz": 4.22, "highest_NQR_line_MHz": 1.17}, "O2": {"Vzz_1e21_V_per_m2": 2.96, "asymmetry": 0.61, "isotope": "17O", "quadrupole_coupling_size_MHz": 1.83, "highest_NQR_line_MHz": 0.517}, "O3": {"Vzz_1e21_V_per_m2": 9.66, "asymmetry": 0.31, "isotope": "17O", "quadrupole_coupling_size_MHz": 5.98, "highest_NQR_line_MHz": 1.76}, "O4": {"Vzz_1e21_V_per_m2": 8.56, "asymmetry": 0.27, "isotope": "17O", "quadrupole_coupling_size_MHz": 5.3, "highest_NQR_line_MHz": 1.57}, "O5": {"Vzz_1e21_V_per_m2": 1.21, "asymmetry": 0.23, "isotope": "17O", "quadrupole_coupling_size_MHz": 0.746, "highest_NQR_line_MHz": 0.222}, "O6": {"Vzz_1e21_V_per_m2": 6.22, "asymmetry": 0.38, "isotope": "17O", "quadrupole_coupling_size_MHz": 3.85, "highest_NQR_line_MHz": 1.12}, "O7": {"Vzz_1e21_V_per_m2": 12.5, "asymmetry": 0.35, "isotope": "17O", "quadrupole_coupling_size_MHz": 7.72, "highest_NQR_line_MHz": 2.26}, "O8": {"Vzz_1e21_V_per_m2": 8.95, "asymmetry": 0.08, "isotope": "17O", "quadrupole_coupling_size_MHz": 5.54, "highest_NQR_line_MHz": 1.66}}}, "structure": {"cell": {"a": 5.372, "b": 7.734, "c": 7.728, "alpha": 95.27, "beta": 88.66, "gamma": 94.99}, "sites": [["Bi", "2i", 0.2242, 0.3334, 0.1807], ["Bi", "2i", 0.2492, 0.8669, 0.1423], ["Zr", "2i", 0.2647, 0.3551, 0.6748], ["Zr", "2i", 0.3023, 0.8412, 0.6083], ["O", "2i", -0.0032, 0.0981, 0.2158], ["O", "2i", 0.0595, 0.7931, 0.4032], ["O", "2i", 0.1145, 0.3084, 0.9236], ["O", "2i", 0.1038, 0.5868, 0.6895], ["O", "2i", 0.4447, 0.1005, 0.6409], ["O", "2i", 0.4191, 0.3391, 0.426], ["O", "2i", 0.4048, 0.5802, 0.1799], ["O", "2i", 0.4972, 0.8377, 0.8648]], "relaxed_in": "r²SCAN", "starting_structure": "a calculated one from the Materials Project"}, "ground_state": {"method": "r²SCAN", "program": "dft", "energy_above_hull_meV_per_atom": 44, "magnetic_order": "none"}, "notes_on_the_results": {"notes": ["By Löwdin's projections, Bi1's p orbital along the axis of Vzz holds 0.55 electrons, and the two across it 0.56 each on average; Bi2's p orbital along the axis of Vzz holds 0.49 electrons, and the two across it 0.51 each on average. These counts move charge from anions to cations, so they compare only between sites with like neighbours, and to about 0.03 electron. In our tests an imbalance of under 0.2 electron followed the gradient poorly.", "Where the asymmetry is near 1, Vzz's sign and axis say little.", "The remaining notes are on the crystal's structure and ground state.", "The crystal's relaxation moved far from the starting structure.", "Learned potentials relaxed some other structures of this formula and put them higher, and DFT didn't calculate them, so one may still be lower."]}, "run_times": {"this_property": ["r²SCAN single point with electric field gradients (24 atoms, 128 k-points, 800 eV cutoff): 31 s on 16 vCPUs (AMD EPYC).", "r²SCAN single point (24 atoms, 128 k-points): 19 s on 16 vCPUs (AMD EPYC).", "Together these used 13 vCPU-minutes."]}}